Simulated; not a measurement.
{"material": "Pnma SrHfO₃(010) on Fm-3m Rh(100)", "what": "A dielectric film's permittivity, and the inverse capacitance of its ideal interface, calculated in r²SCAN+rVV10", "check_against_measurements": "The interface capacitance from this method failed its check against measurements, so it is only an ideal, abrupt interface's and shouldn't be taken for a real device's. On six measured capacitors it did worse than guessing, being about 60 m²/F too low for two of amorphous Al₂O₃, for which sapphire stood in, and from 7 too low to 9 too high for the others. The permittivities were far better than guessing, but also missed the bars that were set beforehand: the static one through a few crystals with soft modes, and the electronic one narrowly.", "cell": {"method": "Both lattices are from r²SCAN+rVV10 in VASP, and the electrode is strained to fit the film. This is the pair's smallest fit, whose faces needn't be those that would grow. The learned potential PET-MAD, with D3's dispersion, relaxed 32 placings and chose the endings and how the two lie. r²SCAN+rVV10 in our DFT code then relaxed the stack to 0.01 eV/Å, within any symmetry that it nearly had, and with the electrode's last 3 Å held where that potential left it. The DFT runs have no spin. It wasn't searched for unstable modes, and nothing tests whether the two would react.", "film": {"bulk_lattice_lengths_A": [5.779, 8.146, 5.761], "atoms": 70, "thickness_between_outer_atoms_A": 26.7, "plane_at_the_interface_before_relaxing": "2 Hf and 2 O"}, "electrode": {"bulk_lattice_lengths_A": [3.795, 3.795, 3.795], "atoms": 30, "thickness_between_outer_atoms_A": 9.9, "plane_at_the_interface_before_relaxing": "5 Rh", "strain_in_the_plane": "−3.7% and −4.0%"}, "shortest_distance_across": "2.10 Å, from the electrode's Rh to the film's O"}, "definitions": "The permittivity is along the film's normal. For a film of thickness t, 1/C per area is t/(ε ε₀) plus this one interface's inverse capacitance, and a capacitor's other interface adds its own. t counts from where the film would begin if all its atoms had the density of its middle, and each Å by which that plane is moved into the film adds 11.29/ε m²/F. A negative value only means that the film acts thinner than t. The added oxide thickness is the same quantity in Å of SiO₂. The electrode's imperfect screening is included. A small part of that, the Fermi level's rise within its bands, was worked out from its levels outside the program. Here t counts from 1.04 Å above the electrode's highest atom. Our DFT code's own output counts t from the input's dielectric_boundary, midway between the two sides, and lacks that small part, so it prints another value.", "with_relaxed_ions": {"method": "r²SCAN+rVV10, on 5×5 k-points with 0.15 eV of Gaussian smearing. A charged sheet over the film draws in 3×10¹² electrons per cm², and the values come from a straight line through the potential's change in the film. The ions relax in its field, at 0 K, with the film free along its normal and in shear but clamped in its plane. Constant forces cancel those that the first relaxation left.", "program": "Our DFT code (PAW, 500 eV)", "known_error": "The permittivity was a median of 4% from measurements at room temperature, on 39 crystals, but four of the five measured above 30 came out 18 to 110% too high. The inverse capacitance failed its check, and in trials on about 40 stacks a thicker film, a tighter relaxation or an electrode's finer k-mesh moved it by up to 0.8 m²/F, but for one that then fell into another structure.", "errors_from_the_lines_bend_and_any_leak_alone": {"permittivity": 0.2, "inverse_capacitance_m2_per_F": 0.05}, "static_permittivity": 28.6, "inverse_interface_capacitance_m2_per_F": 0.3, "added_oxide_thickness_A": 0.1}, "with_frozen_ions": {"method": "r²SCAN+rVV10, on 5×5 k-points with 0.15 eV of Gaussian smearing. A charged sheet over the film draws in 3×10¹² electrons per cm², and the values come from a straight line through the potential's change in the film. The ions are frozen.", "program": "Our DFT code (PAW, 500 eV)", "known_error": "The permittivity was 5% too high on average, against 36 measured crystals. This inverse capacitance wasn't compared with measurements. A k-mesh twice as fine moved it by up to 0.3 m²/F on ten electrodes. VASP repeated it within 0.5 on five of the six stacks that had a value in both codes.", "errors_from_the_lines_bend_and_any_leak_alone": {"permittivity": 0.007, "inverse_capacitance_m2_per_F": 0.07}, "electronic_permittivity": 4.09, "inverse_interface_capacitance_m2_per_F": -1.9, "added_oxide_thickness_A": -0.7}, "bulk_crystal": {"method": "The dielectric response of the film's bulk crystal in r²SCAN+rVV10, along the film's normal, at 0 K and in a fixed cell", "program": "our DFT code", "known_error": "Against measurements, the electronic value was 5% too high on average (41 crystals). The static one was a median of 5% off (43), but up to 60% too high where a mode is soft, and over three times too high in rutile.", "pressure_at_this_lattice_GPa": -0.3, "static_permittivity": 29.0, "electronic_permittivity": 4.09}, "structure": {"about": "As relaxed above. The first 70 atoms are the film's.", "cell_in_the_plane_A": [[5.761, 0.0], [0.0, 5.779]], "symbols": "Sr Sr O O O O Hf Hf O O Sr Sr O O O O Hf Hf O O Sr Sr O O O O Hf Hf O O Sr Sr O O O O Hf Hf O O Sr Sr O O O O Hf Hf O O Sr Sr O O O O Hf Hf O O Sr Sr O O O O Hf Hf O O Rh Rh Rh Rh Rh Rh Rh Rh Rh Rh Rh Rh Rh Rh Rh Rh Rh Rh Rh Rh Rh Rh Rh Rh Rh Rh Rh Rh Rh Rh", "positions_A": "3.03 0.17 44.46; 5.68 3.06 44.46; 3.26 2.70 44.61; 5.45 5.59 44.61; 1.20 1.69 42.83; 1.75 4.58 42.83; 0.05 -0.02 42.61; 2.90 2.87 42.61; 4.61 4.04 42.33; 4.10 1.15 42.33; 2.93 5.58 40.51; 5.78 2.69 40.51; 2.54 2.94 40.54; 0.41 0.05 40.54; 4.16 1.21 38.78; 4.55 4.10 38.78; 2.92 2.85 38.50; 0.03 -0.04 38.50; 1.67 4.49 38.21; 1.28 1.60 38.21; 2.89 0.11 36.46; 0.06 3.00 36.46; 3.32 2.76 36.46; 5.39 5.65 36.46; 1.28 1.60 34.73; 1.66 4.49 34.73; 0.03 -0.04 34.43; 2.91 2.85 34.43; 4.54 4.11 34.13; 4.17 1.22 34.13; 2.95 5.59 32.39; 5.76 2.70 32.39; 2.51 2.94 32.39; 0.44 0.05 32.39; 4.17 1.22 30.66; 4.54 4.11 30.66; 2.91 2.85 30.36; 0.03 -0.04 30.36; 1.66 4.49 30.05; 1.29 1.60 30.05; 2.88 0.12 28.32; 0.07 3.01 28.32; 3.32 2.77 28.32; 5.39 5.66 28.32; 1.29 1.60 26.59; 1.66 4.49 26.59; 0.03 -0.03 26.29; 2.91 2.86 26.29; 4.54 4.11 25.99; 4.17 1.22 25.99; 2.95 5.60 24.25; 5.76 2.71 24.25; 2.51 2.94 24.25; 0.44 0.05 24.25; 4.18 1.24 22.53; 4.53 4.13 22.53; 2.91 2.85 22.23; 5.79 5.75 22.22; 1.65 4.47 21.92; 1.30 1.59 21.92; 2.88 0.11 20.17; 0.06 3.02 20.18; 3.35 2.76 20.18; 5.37 5.67 20.18; 1.30 1.55 18.60; 1.61 4.43 18.60; 0.05 -0.02 18.19; 2.86 2.87 18.21; 4.61 4.01 17.95; 4.05 1.09 17.94; 0.93 3.60 6.00; 1.51 5.33 7.91; 0.93 3.59 9.87; 1.51 5.33 11.85; 0.90 3.61 13.78; 1.50 5.31 15.69; 2.08 1.28 6.00; 2.66 3.02 7.91; 2.08 1.29 9.86; 2.66 3.01 11.85; 2.08 1.26 13.79; 2.64 3.02 15.54; 4.39 2.44 6.00; 4.96 4.17 7.91; 4.39 2.44 9.87; 4.96 4.18 11.84; 4.40 2.42 13.79; 4.93 4.14 15.88; 5.54 0.13 6.00; 0.35 1.86 7.91; 5.54 0.12 9.86; 0.35 1.86 11.83; 5.53 0.12 13.83; 0.38 1.85 15.69; 3.24 4.75 6.00; 3.81 0.70 7.91; 3.23 4.76 9.87; 3.81 0.70 11.84; 3.27 4.77 13.80; 3.79 0.76 15.88"}, "run_times": ["structure search with the learned potential PET-MAD and D3 (100 atoms): 215 s on 16 vCPUs (AMD EPYC).", "r²SCAN+rVV10 relaxation of the stack in our DFT code (100 atoms): 767 s on 16 vCPUs (AMD EPYC).", "r²SCAN+rVV10 gating of the stack with frozen ions in our DFT code (100 atoms): 1,004 s on 16 vCPUs (AMD EPYC).", "r²SCAN+rVV10 gating of the stack with relaxed ions in our DFT code (100 atoms): 2,194 s on 32 vCPUs (AMD EPYC).", "r²SCAN+rVV10 dielectric response of the bulk crystal in our DFT code (20 atoms): 150 s on 16 vCPUs (AMD EPYC)."]}